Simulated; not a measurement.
{"material": "amorphous Ta₆₇Zn₂₇Si₆ oxide", "family": "optical oxide films and glasses", "design": {"base": "Ta", "second": "Si", "second_percent": 6, "third": "Zn", "third_percent": 27, "fourth": null, "fourth_percent": 0}, "nominal_atomic_percent": {"O": 67.37, "Si": 1.96, "Ta": 21.86, "Zn": 8.81}, "method": "One cell of this glass, which learned potentials quenched from the melt and DFT then relaxed. One cell's values scatter about the glass's. Springs kept the hot anions from pairing. So fast a quench leaves more disorder than a real glass has, and the composition may really crystallise or unmix. VASP then calculated the cells in r²SCAN+rVV10 at one k-point, without spin. A cell counts as relaxed if no force is over 0.15 eV/Å. A learned potential proposes how the ions follow a strain or a field, and directions in which it slides are pinned. That can leave one cell's modulus a fifth too high. The moduli are Voigt's averages, an upper bound. Neighbours are counted within 1.32 times the cation's usual distance to its three nearest anions, and their means are over the cations. The mean bond length averages each kind of bond's median. The formation energy is from the elements' crystals and molecules, whose runs had their own cutoff and k-meshes, with no correction. The electrons' responses are plain r²SCAN's. The spectrum is of independent electrons on a finer mesh, with the empty bands raised by HSE06's shift. Tauc's line is fitted where α is 30,000 to 200,000 per cm, and no gap is given where it ends well below the cells' lowest transitions. The index is at 633 nm, from ε∞ in a finite field, with that spectrum's dispersion.", "check_against_measurements": {"summary": "Against measurements on dense films and bulk glasses of oxides and oxynitrides, this method's mean error, and its root-mean-square error in a change, were: density 1% low and 5% (45 cases); Young's modulus 18% low and 21% (29 cases); index 1% high and 3% (34 cases); dielectric constant κ 3% low and 37% (76 cases); Tauc gap 13% low and 23% (31 cases, and 1 with no value). Over amorphous materials of all sorts, they were 1% high and 2% for 50 bond lengths, and 1% high and 13% for 53 coordination numbers. No formation energy or thermal conductivity was compared.", "properties": {"density": {"bar": "met", "least_change_taken_as_resolved": "12%"}, "Young's modulus": {"bar": "missed, with an error in a change of 21% (23% among films), against a bar of 11% and 64% for predicting no change", "least_change_taken_as_resolved": "26%"}, "refractive index": {"bar": "missed, with an error in a change of 4.1% among films, against a bar of 3.5% and 19% for predicting no change", "least_change_taken_as_resolved": "7%"}, "dielectric constant κ": {"bar": "missed, with an error in a change of 37% (45% among films), against a bar of 15% and 90% for predicting no change", "least_change_taken_as_resolved": "57%"}, "Tauc gap": {"bar": "missed, with an error in a change of 23%, against a bar of 9% and 39% for predicting no change", "least_change_taken_as_resolved": "26%"}, "mean bond length": {"bar": "missed, with an error in a change of 2.7% among films, against a bar of 2% and 22% for predicting no change", "least_change_taken_as_resolved": "4%"}, "mean coordination number": {"bar": "missed, with an error in a change of 13% (15% among films), against a bar of 10% and 69% for predicting no change", "least_change_taken_as_resolved": "17%"}}}, "atoms_in_the_cell": {"O": 67, "Si": 2, "Ta": 22, "Zn": 8}, "density_g_per_cm3": 7.093, "youngs_modulus_gpa": 92.609, "mean_coordination": 5.312, "mean_bond_length_angstrom": 1.971, "formation_energy_ev_per_atom": -2.802, "bulk_modulus_gpa": 67.266, "shear_modulus_gpa": 36.445, "failures": [], "structure_from_the_learned_potential": {"cubic_cell_side_angstrom": 10.977, "positions_angstrom": {"O": [[0.353, 3.538, 8.224], [0.9, 8.847, 10.696], [1.056, 4.895, 4.703], [6.904, 5.006, 6.064], [6.399, 4.075, 2.967], [4.174, 8.362, 10.742], [8.162, 2.792, 1.188], [5.36, 5.924, 0.148], [0.566, 7.801, 5.496], [8.695, 9.438, 8.512], [5.383, 1.018, 9.779], [3.987, 10.859, 0.978], [10.532, 2.386, 2.111], [9.41, 10.432, 5.053], [0.541, 9.459, 7.947], [0.432, 10.562, 1.8], [2.864, 6.368, 1.245], [1.717, 8.18, 2.604], [4.394, 2.917, 4.636], [7.367, 7.05, 9.668], [9.677, 8.974, 2.717], [9.59, 5.076, 10.243], [8.181, 1.276, 9.673], [7.032, 9.889, 3.192], [8.164, 7.428, 6.696], [10.402, 6.952, 1.218], [2.216, 3.058, 6.291], [3.811, 6.127, 9.15], [8.242, 5.398, 1.202], [10.614, 1.87, 4.803], [6.429, 10.414, 0.703], [9.827, 0.892, 7.115], [1.715, 1.627, 0.585], [9.797, 5.456, 7.259], [6.287, 3.133, 10.746], [5.582, 3.646, 8.015], [3.019, 10.492, 9.25], [5.665, 7.178, 7.778], [10.331, 2.657, 10.528], [5.591, 0.461, 4.33], [3.609, 0.57, 6.844], [3.045, 2.993, 8.761], [9.331, 8.927, 0.113], [3.416, 0.248, 3.317], [1.03, 10.89, 5.818], [1.347, 6.359, 7.8], [5.986, 1.487, 2.104], [8.909, 6.96, 4.371], [2.856, 8.793, 7.081], [3.856, 3.677, 0.048], [8.734, 0.371, 1.154], [4.703, 8.647, 2.582], [1.198, 1.271, 8.137], [10.502, 4.723, 2.374], [8.641, 3.143, 8.003], [3.656, 5.458, 3.509], [10.164, 7.263, 9.37], [1.915, 2.955, 3.463], [9.428, 4.31, 4.747], [7.552, 7.772, 1.27], [1.312, 5.119, 10.203], [6.708, 9.874, 6.484], [3.21, 7.71, 4.697], [7.31, 2.175, 5.174], [3.378, 5.56, 6.171], [5.909, 9.207, 9.232], [10.534, 0.21, 9.961]], "Si": [[1.771, 2.756, 7.801], [10.499, 0.497, 5.671]], "Ta": [[3.082, 5.35, 10.721], [6.061, 2.503, 3.809], [0.002, 1.058, 0.741], [4.496, 10.19, 10.283], [2.863, 4.244, 4.791], [10.974, 5.54, 8.741], [9.808, 1.958, 8.664], [2.131, 7.312, 6.259], [5.153, 10.575, 2.576], [10.959, 3.482, 3.861], [10.396, 9.32, 9.35], [3.405, 7.315, 2.902], [7.183, 1.334, 0.249], [2.153, 10.603, 7.448], [9.597, 3.887, 0.878], [8.618, 5.731, 5.822], [8.139, 9.527, 1.708], [8.788, 6.913, 10.907], [5.35, 7.222, 9.749], [0.323, 8.642, 1.465], [7.151, 8.64, 7.698], [4.815, 2.817, 9.51]], "Zn": [[7.436, 10.86, 5.028], [9.968, 8.607, 4.74], [6.363, 4.628, 1.149], [9.293, 6.264, 2.73], [7.148, 3.154, 6.838], [2.47, 1.476, 2.288], [3.758, 0.891, 5.07], [5.168, 5.468, 7.0]]}}, "structure_relaxed_by_dft": {"cubic_cell_side_angstrom": 10.965, "positions_angstrom": {"O": [[0.35, 3.544, 8.202], [0.896, 8.831, 10.675], [1.079, 4.903, 4.688], [6.884, 4.973, 6.037], [6.409, 4.067, 2.969], [4.154, 8.343, 10.762], [8.146, 2.785, 1.173], [5.337, 5.907, 0.154], [0.568, 7.781, 5.496], [8.673, 9.428, 8.504], [5.385, 1.008, 9.792], [3.983, 10.88, 1.001], [10.52, 2.39, 2.102], [9.42, 10.42, 5.038], [0.541, 9.453, 7.921], [0.429, 10.56, 1.803], [2.845, 6.323, 1.26], [1.716, 8.16, 2.599], [4.408, 2.914, 4.628], [7.342, 7.045, 9.634], [9.665, 8.955, 2.706], [9.545, 5.073, 10.212], [8.176, 1.279, 9.65], [7.035, 9.91, 3.196], [8.119, 7.414, 6.686], [10.377, 6.949, 1.197], [2.228, 3.049, 6.281], [3.776, 6.103, 9.159], [8.228, 5.395, 1.198], [10.622, 1.869, 4.78], [6.417, 10.389, 0.694], [9.84, 0.901, 7.095], [1.72, 1.622, 0.563], [9.773, 5.471, 7.253], [6.286, 3.142, 10.717], [5.568, 3.62, 8.0], [3.002, 10.484, 9.265], [5.627, 7.172, 7.765], [10.327, 2.664, 10.507], [5.582, 0.471, 4.342], [3.628, 0.574, 6.864], [3.021, 3.058, 8.783], [9.308, 8.931, 0.107], [3.414, 0.251, 3.337], [1.054, 10.883, 5.813], [1.345, 6.353, 7.809], [6.0, 1.473, 2.106], [8.89, 6.959, 4.365], [2.872, 8.778, 7.089], [3.856, 3.635, 0.094], [8.723, 0.373, 1.137], [4.705, 8.646, 2.592], [1.214, 1.278, 8.144], [10.493, 4.727, 2.362], [8.645, 3.15, 7.988], [3.692, 5.451, 3.515], [10.149, 7.26, 9.365], [1.932, 2.964, 3.438], [9.44, 4.316, 4.744], [7.532, 7.764, 1.257], [1.273, 5.096, 10.221], [6.7, 9.889, 6.482], [3.199, 7.697, 4.688], [7.344, 2.144, 5.178], [3.37, 5.554, 6.175], [5.877, 9.194, 9.226], [10.525, 0.21, 9.937]], "Si": [[1.777, 2.766, 7.797], [10.51, 0.499, 5.651]], "Ta": [[3.058, 5.298, 10.724], [6.088, 2.487, 3.813], [0.001, 1.062, 0.726], [4.483, 10.167, 10.299], [2.88, 4.237, 4.778], [10.953, 5.517, 8.734], [9.812, 1.955, 8.65], [2.138, 7.295, 6.265], [5.144, 10.564, 2.598], [0.0, 3.484, 3.841], [10.387, 9.3, 9.334], [3.408, 7.298, 2.897], [7.165, 1.33, 0.235], [2.163, 10.589, 7.452], [9.575, 3.893, 0.867], [8.594, 5.725, 5.808], [8.119, 9.526, 1.693], [8.764, 6.909, 10.88], [5.322, 7.203, 9.736], [0.319, 8.641, 1.463], [7.126, 8.639, 7.693], [4.806, 2.806, 9.507]], "Zn": [[7.453, 10.871, 5.032], [9.975, 8.595, 4.726], [6.341, 4.621, 1.155], [9.294, 6.276, 2.723], [7.143, 3.137, 6.842], [2.504, 1.474, 2.253], [3.749, 0.938, 5.086], [5.168, 5.452, 6.981]]}}, "run_times": ["melt and quench on the learned potential PET-MAD-S 1.6 (with VASP's single points, to correct its pressure), 6 runs (99 to 101 atoms): 7,165 to 11,946 s each on 4 vCPUs (AMD EPYC).", "r²SCAN+rVV10 relaxation in VASP, 6 runs (99 to 101 atoms): 848 to 3,484 s each on 16 vCPUs (AMD EPYC, Intel Xeon).", "r²SCAN response to a field in VASP, 4 runs (101 atoms): 1,487 to 3,888 s each on 16 vCPUs (AMD EPYC, Intel Xeon).", "r²SCAN+rVV10 force constants in VASP, 4 runs (101 atoms): 1,377 to 2,824 s each on 16 vCPUs (AMD EPYC, Intel Xeon).", "r²SCAN+rVV10 elastic constants in VASP, 6 runs (99 to 101 atoms): 2,060 to 3,303 s each on 16 vCPUs (AMD EPYC, Intel Xeon).", "HSE06 levels in VASP, 4 runs (101 atoms): 309 to 729 s each on 16 vCPUs (AMD EPYC, Intel Xeon).", "r²SCAN optical spectrum in VASP, 4 runs (101 atoms): 667 to 1,060 s each on 16 vCPUs (AMD EPYC, Intel Xeon)."]}